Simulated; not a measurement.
{"formula": "Nb(AsF6)F4", "space_group": "P-1", "property": "relaxed structure and formation energy", "method": {"name": "r²SCAN+rVV10", "program": "dft", "known_error": "On crystals of molecules or chains in our tests, it missed measured formation enthalpies by 0.07 eV per atom and volumes by 3% on average; but in 131 F-rich crystals, r²SCAN+rVV10, mostly without a U, made every volume smaller than the measured one, by 6% on average. Its competing phases and elements may have used any of our builds. Put on one zero, their energies agreed within 0.13 meV per atom in nine of ten, but about one magnetic run in fifty ended in another state."}, "notes": ["The hull is built from a list of measured and predicted phases of these elements, in the same method. Most of those were relaxed by a learned potential and then loosely by DFT, which in a few left the potential's cell as it was.", "In our tests the cohesive energies of 22 transition metals missed by 0.4 eV per atom on average, and a compound carries its elements' errors in proportion.", "A label such as F1 counts that element's sites, in the structure's order.", "The formation energy is relative to bcc Nb, grey As and F₂ molecules.", "Our list of phases has no other structure of this formula, so none was compared.", "The gap of a halide in r²SCAN+rVV10 is typically 25 to 35% too narrow, by our tests."], "structure": {"cell": {"a": 5.574, "b": 6.812, "c": 9.284, "alpha": 87.6, "beta": 73.17, "gamma": 78.76}, "sites": [["Nb", "2i", 0.1662, 0.3666, 0.2299], ["As", "2i", 0.4613, 0.2559, 0.6932], ["F", "2i", 0.0032, 0.2207, 0.1438], ["F", "2i", 0.0928, 0.2772, 0.4245], ["F", "2i", 0.1572, 0.5947, 0.1172], ["F", "2i", 0.2152, 0.4603, 0.66], ["F", "2i", 0.254, 0.0969, 0.7242], ["F", "2i", 0.2892, 0.9127, 0.2762], ["F", "2i", 0.3395, 0.5517, 0.3424], ["F", "2i", 0.3591, 0.3395, 0.8769], ["F", "2i", 0.4381, 0.7848, 0.4959], ["F", "2i", 0.494, 0.2409, 0.1458]], "relaxed_in": "r²SCAN+rVV10", "before_relaxation": {"source": "a guess, made by putting other elements into another crystal's structure, and relaxing or resizing it with learned potentials", "space_group": "P-1", "cell": {"a": 5.602, "b": 7.376, "c": 9.871, "alpha": 87.75, "beta": 74.54, "gamma": 79.44}, "sites": [["Nb", "2i", 0.1537, 0.3798, 0.2353], ["As", "2i", 0.4627, 0.2596, 0.6981], ["F", "2i", 0.0009, 0.2285, 0.1595], ["F", "2i", 0.0826, 0.3095, 0.421], ["F", "2i", 0.1569, 0.5714, 0.1099], ["F", "2i", 0.222, 0.4637, 0.6813], ["F", "2i", 0.2403, 0.125, 0.7206], ["F", "2i", 0.2936, 0.9101, 0.2903], ["F", "2i", 0.326, 0.5674, 0.3284], ["F", "2i", 0.3866, 0.3153, 0.873], ["F", "2i", 0.462, 0.7526, 0.4803], ["F", "2i", 0.4729, 0.2541, 0.1681]]}}, "values": {"formation_energy_eV_per_atom": -2.81, "energy_above_hull_meV_per_atom": 0, "cohesive_energy_eV_per_atom": 4.37, "band_gap_eV": 5.42, "gap_is_direct": true, "least_direct_gap_eV": 5.42, "density_g_per_cm3": 3.59, "volume_Å3_per_atom": 13.79, "magnetic_order": "none", "dimensions_of_bonding": 1, "is_polar": false, "nearest_neighbours_Å": {"As–F": 1.69, "Nb–F": 1.81}, "neighbours": {"Nb": "6 F (4 at 1.81 to 1.84 and 2 at 2.19 to 2.20 Å) [NbF₆ octahedron, uneven bonds, angles 76 to 104°]", "As": "6 F at 1.69 to 1.84 Å [AsF₆ octahedron, angles 84 to 96°]", "F1, F2, F3 and F10": "1 Nb at 1.81 to 1.84 Å", "F4 and F7": "1 As at 1.84 Å and 1 Nb at 2.19 to 2.20 Å (As–F–Nb 142°)", "F5, F6, F8 and F9": "1 As at 1.69 to 1.72 Å"}, "lowest_mixture_of_other_formulas": [{"formula": "AsF5", "space_group": "P6_3/mmc", "share_of_atoms": 0.5, "formation_energy_eV_per_atom": -2.247, "structure_is_from": "the Materials Project"}, {"formula": "NbF5", "space_group": "C2/m", "share_of_atoms": 0.5, "formation_energy_eV_per_atom": -3.36, "structure_is_from": "the Materials Project"}], "energy_above_that_mixture_meV_per_atom": -6}, "notes_on_the_results": {"notes": ["DFT reaches this structure both by itself and after a learned potential has taken the relaxation's first steps. No distortion of lower symmetry was looked for, except any that an order of spins or orbitals brings, so the crystal may be unstable against one.", "Through its 6 F, Nb shares corners with 2 As. Through its 6 F, As shares corners with 2 Nb.", "The strongest bonds, judged by their lengths, form chains, and the shortest contact between those is F–F at 2.72 Å.", "No moments survive from a start with parallel spins.", "The band gap is direct, at Γ. The conduction bands are as low at the zone-boundary point k = (0, 0, 0.5), to within 0.01 eV. Here k is in the reciprocal axes of the conventional cell."]}, "run_times": {"relaxation_and_ground_state": ["The learned potential PET-MAD, first guess at the structure, which DFT may not use (24 atoms): 16 s on 4 vCPUs (Intel Xeon).", "r²SCAN+rVV10 single point, 2 runs (24 atoms, spin-polarised): 14 s (32 k-points) and 16 s (30 k-points) on 16 vCPUs (AMD EPYC).", "r²SCAN+rVV10 relaxation, 4 runs (24 atoms): from 7 s (18 k-points, 2 steps) to 27 s (32 k-points, 10 steps) on 16 vCPUs (AMD EPYC), summing to 61 s.", "r²SCAN+rVV10 single point with band energies, 2 runs (24 atoms, 32 k-points): 13 s (bands at 30 k-points) and 20 s (bands at 130 k-points) on 16 vCPUs (AMD EPYC).", "Together these used 34 vCPU-minutes."]}}